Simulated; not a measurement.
{"formula": "ThC2", "space_group": "C2/c", "property": "relaxed structure and ground state", "method": {"name": "MS2", "program": "VASP 6.6.1", "in_general": "The crystal is relaxed with density functional theory in VASP, a plane-wave PAW code, using MS2, a meta-GGA functional, with spin. DFT starts from a learned potential's guess (PET-MAD or PET-OMat) where that lies near the starting structure, and from the starting structure too where the guess goes far. A few collinear magnetic orders are tried wherever a moment survives, and the relaxation keeps the starting symmetry unless such an order lowers it. All this is at 0 K, for perfectly ordered crystals, without zero-point energy, spin–orbit coupling, a Hubbard U or long-range dispersion forces. VASP gives the energies, forces and stresses, and our own optimiser moves the atoms and the cell, with the stress corrected for the finite cutoff. In our tests, runs on one structure settled in states up to 0.17 eV per atom apart, and volumes were up to 8% too small."}, "notes": ["Thorium has no stable isotope, so this crystal is radioactive."], "structure": {"cell": {"a": 6.719, "b": 4.221, "c": 6.662, "beta": 103.55}, "sites": [["Th", "4e", 0, 0.2067, 0.25], ["C", "8f", 0.1985, 0.3681, 0.9472]], "relaxed_in": "MS2", "starting_structure": "a calculated one from the Materials Project", "before_relaxation": {"space_group": "C2/c", "cell": {"a": 6.728, "b": 4.269, "c": 6.728, "beta": 103.74}, "sites": [["Th", "4e", 0, 0.2111, 0.25], ["C", "8f", 0.1994, 0.3677, 0.9469]]}}, "values": {"volume_Å3_per_atom": 15.31, "density_g_per_cm3": 9.26, "formation_energy_eV_per_atom": -0.232, "band_gap_eV": 0.0, "magnetic_order": "none"}, "notes_on_the_results": {"notes": ["Relaxed ThC₂: space group C2/c, 6 atoms in the primitive cell, 15.31 Å³ per atom, 9.26 g/cm³", "Neighbours: Th has 10 C at 2.43 to 2.93 Å and 6 Th (2 at 3.76 and 4 at 3.97 Å). C has 1 C at 1.32 Å and 5 Th at 2.43 to 2.93 Å.", "Formation energy: −0.232 eV per atom, from fcc Th (space group Fm-3m) and graphite (space group P6_3/mmc).", "Magnetism: no moments. No lower state came from starting with parallel spins.", "Band gap (MS2): none, so it is a metal. The density of states at the Fermi level, averaged over about 0.1 eV, is 0.36 per eV per atom."]}, "run_times": {"this_calculation": ["VASP, MS2 single point, 4 runs (6 atoms): from 50 s (256 k-points, light settings) to 2.5 min (256 k-points, spin-polarised, light settings) on 4 vCPUs, summing to 6.6 min.", "The learned potential PET-OMat, finite-difference Hessian to precondition DFT's relaxation, 2 runs (6 atoms): 8 to 9 s each on 4 vCPUs.", "VASP, MS2 relaxation, 2 runs (6 atoms): 2.2 min (240 k-points, 5 steps) and 3.4 min (500 k-points, 4 steps) on 16 vCPUs (AMD EPYC).", "VASP, MS2 single point with band energies (6 atoms, 500 k-points, bands at 356 k-points): 3.7 min on 16 vCPUs (AMD EPYC).", "Together these used 2.9 vCPU-hours."]}}